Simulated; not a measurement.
{"material": "amorphous Zr₃₇Al₃₄Ta₂₉ oxide", "nominal_atomic_percent": {"Al": 11.43, "O": 66.39, "Ta": 9.75, "Zr": 12.44}, "how_its_cells_were_made": "The learned potential PET-MAD-S 1.6 cooled 6 melts of about 102 atoms (starting temperature 4100 to 4500 K) at 89 to 99 K/ps, with its pressure corrected to DFT's, to 45% of their starting temperature, and then to 300 K in a few ps. VASP, in r²SCAN+rVV10 without spin, then relaxed each glass's atoms and volume at 0 K. Springs kept the hot anions from pairing. So fast a quench leaves more disorder than a real glass has, and the composition may really crystallise or unmix.", "cell": "Number 6 of 6. One cell's values scatter about the glass's.", "atoms_in_the_cell": {"Al": 12, "O": 69, "Ta": 10, "Zr": 13}, "structure": {"method": "A learned potential's quench, last relaxed in r²SCAN+rVV10 by our DFT code.", "cubic_cell_side_angstrom": 10.797, "positions_angstrom": {"Al": [[5.01, 2.7, 4.09], [0.26, 8.43, 3.18], [5.13, 9.17, 1.66], [6.2, 10.35, 9.77], [1.86, 5.79, 9.61], [8.48, 8.71, 9.76], [2.45, 1.76, 6.12], [3.1, 6.61, 7.4], [6.7, 7.43, 3.6], [6.08, 5.5, 5.24], [9.21, 6.02, 4.29], [2.96, 4.39, 5.28]], "O": [[3.01, 6.03, 2.9], [5.3, 10.56, 3.0], [6.86, 5.39, 1.55], [3.76, 8.54, 2.65], [2.18, 7.6, 10.09], [0.19, 5.77, 10.41], [2.93, 1.02, 1.95], [10.6, 2.09, 9.99], [5.65, 9.99, 5.77], [1.51, 9.7, 2.77], [0.63, 1.39, 3.03], [3.34, 1.19, 7.52], [1.68, 10.38, 10.6], [7.96, 7.83, 8.23], [8.6, 7.31, 0.15], [7.29, 8.74, 4.66], [7.23, 4.39, 6.25], [5.69, 9.63, 8.13], [4.71, 3.61, 10.43], [5.86, 1.36, 9.62], [8.54, 0.77, 4.71], [2.66, 6.02, 5.78], [3.88, 7.99, 6.68], [0.01, 8.86, 6.4], [10.21, 0.14, 1.04], [6.74, 2.64, 0.83], [7.88, 1.8, 7.16], [9.68, 4.87, 8.18], [6.5, 8.08, 2.04], [1.37, 6.76, 7.92], [3.51, 1.72, 4.66], [2.18, 9.61, 7.91], [5.18, 6.86, 4.35], [4.51, 3.0, 2.39], [9.19, 2.39, 2.45], [6.15, 1.57, 4.94], [4.72, 4.25, 4.99], [7.45, 5.97, 4.17], [0.72, 7.52, 1.64], [1.18, 0.73, 5.38], [10.45, 0.73, 7.43], [0.06, 5.3, 4.73], [10.15, 9.87, 3.94], [2.87, 2.03, 10.42], [1.28, 7.73, 4.47], [6.82, 5.33, 9.36], [9.37, 4.87, 2.83], [9.59, 3.04, 5.14], [2.42, 3.42, 6.65], [3.44, 5.41, 8.6], [1.03, 3.45, 1.53], [10.2, 8.98, 9.39], [5.06, 10.44, 0.41], [8.31, 3.02, 9.33], [7.77, 10.58, 2.49], [6.74, 8.7, 10.28], [6.96, 3.39, 3.67], [3.16, 9.85, 4.98], [9.13, 4.4, 0.5], [4.61, 7.65, 0.44], [2.05, 3.78, 3.91], [9.21, 6.61, 6.05], [5.26, 3.36, 7.93], [1.38, 4.03, 9.21], [8.38, 9.89, 6.69], [8.04, 10.53, 9.58], [6.42, 6.82, 6.56], [9.57, 7.37, 3.16], [2.72, 5.43, 0.42]], "Ta": [[7.84, 2.63, 5.53], [6.31, 3.31, 9.43], [9.48, 0.49, 2.68], [6.89, 8.74, 6.77], [10.25, 4.04, 9.77], [2.28, 0.3, 3.65], [10.12, 10.44, 5.91], [6.7, 10.61, 4.19], [7.72, 3.77, 1.95], [1.25, 9.08, 9.4]], "Zr": [[3.28, 3.24, 8.7], [7.99, 5.84, 7.64], [3.37, 7.75, 4.51], [0.44, 6.8, 6.1], [9.85, 6.32, 1.27], [6.42, 6.86, 0.18], [4.63, 1.66, 0.69], [9.06, 1.2, 8.77], [1.15, 1.34, 0.76], [0.03, 3.51, 3.54], [2.77, 7.3, 1.3], [2.87, 4.23, 2.01], [3.91, 10.07, 6.97]]}}, "density": {"method": "The volume that VASP's r²SCAN+rVV10 gave after the learned potential's quench.", "known_error": "It was 4% from the measured density (root mean square) in 45 oxide glasses and dense films.", "g_per_cm3": 5.84}, "thermal_conductivity": {"method": "Calculated by the harmonic theory of Allen and Feldman, in r²SCAN+rVV10 without spin, by our plane-wave PAW DFT code. That relaxed the cell's atoms again at its volume, to 0.003 eV/Å, and found its force constants by perturbation theory, at 500 eV and Γ. They were interpolated to 4×4×4 wavevectors, with the long-ranged forces of the Born charges. A mode's diffusivity sums its couplings to the others by the heat flux, and we gave that sum's delta function a Gaussian's standard deviation of 1.2 meV, which is four spacings of the lower half of the modes. The modes have Bose–Einstein statistics, and the structure is frozen at every temperature. Anharmonicity, the long free paths of sound waves, any electrons' heat and a film's interfaces are left out.", "known_error": "It usually reads low, and it failed its check on films. For about 55 bulk oxide glasses at room temperature, it gave a median 0.8 of the measured value, and 0.65 to 1.1 for eight in ten. About a quarter of those were measured as diffusivities, which we multiplied by our own heat capacities. For 19 oxide and nitride films the median was 0.8 too, but that range was 0.5 to 1.6, and it predicted the changes between one laboratory's films no better than assuming none. In–Zn and In–Ga–Zn oxides read 0.45 to 0.75, and no oxide of Hf or Zr could be checked. Other temperatures are nearly unchecked, and the cold values can be much lower still, as Si₃N₄'s was at 100 K.", "at_300_k_w_per_m_k": 0.962, "along_x_y_and_z_at_300_k_w_per_m_k": [0.972, 1.0, 0.91], "by_temperature_w_per_m_k": {"100 K": 0.423, "150 K": 0.62, "200 K": 0.769, "250 K": 0.88, "300 K": 0.962, "400 K": 1.07, "500 K": 1.13, "600 K": 1.16}}, "dielectric_response": {"method": "Perturbation theory in r²SCAN+rVV10 by our DFT code, on a shifted 2×2×2 mesh, with the ions' part from the harmonic modes at Γ. One soft mode can dominate that part in a cell.", "known_error": "These weren't themselves checked against measurements. In 356 oxide cells both constants were a median 2% above those of a method in VASP, whose static constant erred by about 25% against measured oxides. That one was 1.6 to 1.8 times too high for five of nine films with much La or Zr, and only 0.4 to 0.6 of the four highest measured constants, those of Nb₂O₅, SrTa₂O₆, LaLuO₃ and a bismuth borate.", "electronic_dielectric_constant": 4.1, "static_dielectric_constant": 16.7, "mean_born_charges_e": {"Al": 3.08, "O": -2.32, "Ta": 5.66, "Zr": 5.14}}, "run_times": ["r²SCAN+rVV10 relaxation, perturbation theory with a field and Allen–Feldman sums in our DFT code (104 atoms): 514 s on 16 vCPUs (AMD EPYC)."]}